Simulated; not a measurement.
{"formula": "CuN3", "space_group": "I4_1/amd", "property": "relaxed structure and ground state", "method": {"name": "r²SCAN+D4", "program": "dft", "in_general": "The crystal is relaxed with density functional theory in a plane-wave PAW code, using r²SCAN+D4, with spin. That is r²SCAN, a meta-GGA functional, with the D4 correction for dispersion forces. DFT starts from a learned potential's guess (PET-MAD or PET-OMat) where that lies near the starting structure, and from the starting structure too where the guess goes far. A few collinear magnetic orders are tried wherever a moment survives, and the relaxation keeps the starting symmetry unless such an order lowers it. All this is at 0 K, for perfectly ordered crystals, without zero-point energy, spin–orbit coupling or a Hubbard U. D4 adds an attraction between pairs of atoms, whose strength goes by their elements, their numbers of neighbours and their estimated charges, and a term for triples. For many elements the pairs' strength can change abruptly with the number of neighbours, which put steps of up to 40 meV per atom in the energies of their measured crystals as we scaled the cells. Such steps turned up with Be, Na, Mg, K, Ca, Cr, Mn, Fe, Co, Ni, Rb, Sr, Tc, Ru, Pd, In, Sn, Cs, Ba, Eu, Re, Os, Tl and Pb, though seldom with some of them. Smaller ones, of up to about 7 meV per atom, also turned up with some of the other elements, most often Mo and W.", "caveats": ["r²SCAN makes azides too stable beside N₂. In our tests without dispersion, 11 metal azides all came out below their measured formation enthalpies (Gray and Waddington, 1956, Proc. R. Soc. Lond. A 235, 106), by 0.5 to 1.1 eV for each N₃ group. So an azide can seem stable though the real one would release energy by giving off N₂."]}, "notes": ["r²SCAN makes azides too stable beside N₂. In our tests without dispersion, 11 metal azides all came out below their measured formation enthalpies (Gray and Waddington, 1956, Proc. R. Soc. Lond. A 235, 106), by 0.5 to 1.1 eV for each N₃ group. So an azide can seem stable though the real one would release energy by giving off N₂."], "values": {"volume_Å3_per_atom": 11.72, "density_g_per_cm3": 3.74, "formation_energy_eV_per_atom": 0.573, "band_gap_eV": 1.17, "least_direct_gap_eV": 1.17, "magnetic_order": "none"}, "structure": {"origin_choice": 2, "cell": {"a": 8.048, "c": 5.791}, "sites": [["Cu", "8c", 0, 0, 0], ["N", "8d", 0, 0, 0.5], ["N", "16h", 0, 0.0626, 0.6837]], "relaxed_in": "r²SCAN+D4", "starting_structure": "a measured one from the Crystallography Open Database", "before_relaxation": {"space_group": "I4_1/a", "origin_choice": 2, "cell": {"a": 8.653, "c": 5.594}, "sites": [["Cu", "8c", 0, 0, 0], ["N", "8d", 0, 0, 0.5], ["N", "16f", 0.077, 0.077, 0.375]]}}, "measured": ["The calculation began from the structure of COD 2310148 (Wilsdorf, Acta Crystallographica, 1948, doi:10.1107/S0365110X48000314)."], "notes_on_the_results": {"notes": ["Relaxed CuN₃: space group I4_1/amd, 16 atoms in the primitive cell, 11.72 Å³ per atom, 3.74 g/cm³", "The crystal began in space group I4_1/a with 16 atoms in the primitive cell, and ended within 0.03 Å of this higher symmetry.", "Neighbours: Cu has 6 N (2 at 1.90 and 4 at 2.54 Å, the nearest two 180° apart) [2 more N at 2.90 Å]. N1 has 2 N at 1.18 Å (180° apart). N2 has 1 N at 1.18 Å and 3 Cu (1 at 1.90 and 2 at 2.54 Å). The shortest Cu–Cu distance is 3.19 Å.", "DFT ends in this structure both from the starting structure and from a learned potential's guess.", "Formation energy: 0.573 eV per atom, from fcc Cu (space group Fm-3m) and N₂ molecules.", "Magnetism: no moments survive from a start with parallel spins.", "Band gap (r²SCAN+D4): 1.17 eV, direct, at Γ."]}, "run_times": {"this_calculation": ["The learned potential PET-MAD, first guess at the structure, which DFT may not use (16 atoms): 13 s on 4 vCPUs (Intel Xeon).", "r²SCAN+D4 single point, 2 runs (16 atoms, 45 k-points, spin-polarised): 13 to 23 s each on 4 vCPUs.", "r²SCAN+D4 relaxation, 3 runs (16 atoms): from 14 s (32 k-points, 5 steps) to 49 s (45 k-points, 14 steps) on 4 vCPUs (AMD EPYC), summing to 97 s.", "r²SCAN+D4 relaxation (16 atoms, 256 k-points, 2 steps): 6 s on 16 vCPUs (AMD EPYC).", "r²SCAN+D4 single point with band energies, 2 runs (16 atoms, 45 k-points): 4 s (bands at 3 k-points) and 15 s (bands at 60 k-points) on 4 vCPUs.", "Together these used 13 vCPU-minutes."]}}